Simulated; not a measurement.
{"formula": "Zr2Si", "space_group": "I4/mcm", "property": "core-level shift in X-ray photoemission", "of": {"line": "Zr 3d", "reference": "zirconium, in space group 194"}, "method": {"name": "r²SCAN without spin–orbit coupling, with a core electron lifted to the Fermi level on one atom in a supercell of 24 atoms, and the valence electrons relaxed (ΔSCF). Our own script subtracts the reference crystal's result", "program": "VASP 6.6.1", "known_error": "In our tests on 43 lines of metals it missed the measured shifts by 0.3 eV on average, and Pd's and Pt's in intermetallics were about 0.6 too high."}, "notes": ["A positive shift is a higher binding energy than the reference's. The initial-state part is from the level's depth in the ground state, and the screening part is positive where the hole is screened less well than in the reference. Satellites, vibrations and surfaces are left out.", "The level's depth is from the crystal's own cell, and the screening part from two runs of the supercell with the same settings, with the hole and without. There the hole's atom is a species of its own, and the others may have softer PAW files.", "The reference was calculated at its measured structure."], "structure": {"cell": {"a": 6.628, "c": 5.298}, "sites": [["Zr", "8h", 0.1575, 0.6575, 0], ["Si", "4a", 0, 0, 0.25]], "relaxed_in": "r²SCAN", "starting_structure": "a measured one from the Crystallography Open Database"}, "values": {"binding_energy_from_the_fermi_level_eV": 178.49, "binding_energy_shift_eV": -0.31, "initial_state_part_eV": -0.46, "screening_part_eV": 0.15, "counted_from": "the Fermi level", "reference_counted_from": "the Fermi level"}, "ground_state": {"method": "r²SCAN", "program": "our DFT code", "energy_above_hull_meV_per_atom": 0, "magnetic_order": "none"}, "run_times": {"this_property": ["VASP, r²SCAN ground state with its core levels, 2 runs: 45 s (2 atoms, 5,733 k-points) and 65 s (6 atoms, 768 k-points) on 16 vCPUs.", "VASP, r²SCAN ΔSCF core-level binding energy from a ground state and a core-hole run, 2 runs: 7.1 min (24 atoms, 75 k-points) and 9.2 min (36 atoms, 48 k-points) on 16 vCPUs (AMD EPYC).", "Together these used 4.8 vCPU-hours.", "Its runs, timed or not, include those on its reference."]}}